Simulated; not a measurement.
{"formula": "CuMgMn4O8", "space_group": "P1", "property": "relaxed structure and formation energy", "method": {"name": "r²SCAN+U (U = 3 eV on Cu and 1.7 eV on Mn)", "program": "dft", "known_error": "On oxides, oxysalts and halides of mono- and divalent Cu in our tests, each left out of the fit of its elements' energies, it missed measured formation enthalpies by 0.02 eV per atom on average. Its competing phases and elements may have used any of our builds. Put on one zero, their energies agreed within 0.13 meV per atom in nine of ten, but about one magnetic run in fifty ended in another state."}, "notes": ["The hull is built from a list of measured and predicted phases of these elements, in the same method. Most of those were relaxed by a learned potential and then loosely by DFT, which in a few left the potential's cell as it was.", "The energies of the metals with a U, and of O₂, F₂ and Cl₂, each have a shift that is fitted to measured formation enthalpies.", "A label such as Mn1 counts that element's sites, in the structure's order.", "The formation energy is relative to Cu's fitted energy, hcp Mg, Mn's fitted energy and O₂'s fitted energy.", "In our tests on ten oxides and oxychlorides of divalent Cu, the gap in r²SCAN with a U missed measured ones by 0.4 eV on average, and was from 1.0 too narrow to 0.4 too wide.", "r²SCAN+U can choose the wrong magnetic order, or give one to a crystal that really has none.", "Where Cu is beyond divalent, the gap and the moments can be false: r²SCAN with a U gave both to LaCuO₃, whose films are paramagnetic metals (Wang et al., arXiv:2504.07369, 2025).", "With a U, an order of the d orbitals can distort a crystal far more than it really does."], "caution": "Some of these results are doubtful; see the notes after them.", "structure": {"cell": {"a": 5.767, "b": 5.779, "c": 6.064, "alpha": 118.22, "beta": 117.2, "gamma": 90.92}, "sites": [["Cu", "1a", 0, 0, 0], ["Mg", "1a", 0.6079, 0.3646, 0.2269], ["Mn", "1a", 0.3892, 0.6343, 0.7717], ["Mn", "1a", 0.5003, 0.9998, 0.5004], ["Mn", "1a", 0.9979, 0.9999, 0.5], ["Mn", "1a", 0.9999, 0.4978, 0.0002], ["O", "1a", 0.2107, 0.2497, 0.9859], ["O", "1a", 0.2479, 0.7757, 0.498], ["O", "1a", 0.2572, 0.2208, 0.5068], ["O", "1a", 0.272, 0.7797, 0.0725], ["O", "1a", 0.7256, 0.2216, 0.931], ["O", "1a", 0.7383, 0.7722, 0.4862], ["O", "1a", 0.7474, 0.2243, 0.4954], ["O", "1a", 0.793, 0.7511, 0.0168]], "relaxed_in": "r²SCAN+U (U = 3 eV on Cu and 1.7 eV on Mn)", "before_relaxation": {"source": "a calculated one from the Materials Project", "space_group": "Cm", "cell": {"a": 10.855, "b": 5.889, "c": 5.883, "beta": 122.37}, "sites": [["Cu", "2a", 0, 0, 0], ["Mg", "2a", 0.3801, 0, 0.6293], ["Mn", "2a", 0.0008, 0, 0.5053], ["Mn", "2a", 0.6209, 0, 0.3762], ["Mn", "4b", 0.2509, 0.2484, 0.0019], ["O", "2a", 0.2474, 0, 0.2232], ["O", "2a", 0.2503, 0, 0.7755], ["O", "2a", 0.7532, 0, 0.2262], ["O", "2a", 0.7588, 0, 0.7848], ["O", "4b", 0.0118, 0.2288, 0.7559], ["O", "4b", 0.4902, 0.2753, 0.2476]]}}, "values": {"formation_energy_eV_per_atom": -1.969, "energy_above_hull_meV_per_atom": 36, "band_gap_eV": 0.61, "gap_is_direct": false, "least_direct_gap_eV": 1.04, "density_g_per_cm3": 4.78, "volume_Å3_per_atom": 10.81, "magnetic_order": "ferrimagnetic", "kind_of_order_is_decided_in_this_method": true, "net_moment_μB_per_formula_unit": 7.0, "dimensions_of_bonding": 3, "is_polar": true, "nearest_neighbours_Å": {"Mn–O": 1.89, "Cu–O": 1.92, "Mg–O": 1.95}, "neighbours": {"Cu": "6 O at 1.92 to 2.34 Å [CuO₆ octahedron, uneven bonds, angles 76 to 103°]", "Mg": "4 O at 1.95 to 2.02 Å [MgO₄ tetrahedron, angles 104 to 113°]", "Mn1": "4 O at 1.98 to 2.05 Å [MnO₄ tetrahedron, angles 104 to 113°]", "Mn2": "6 O at 1.91 to 1.96 Å [MnO₆ octahedron, angles 83 to 96°]", "Mn3 and Mn4": "6 O (4 at 1.89 to 1.98 and 2 at 2.20 to 2.29 Å) [MnO₆ octahedron, uneven bonds, angles 77 to 102°]", "O1": "2 Mn at 1.89 and 2.21 Å, 1 Cu at 1.93 Å and 1 Mg at 1.95 Å", "O2": "4 Mn at 1.92 to 2.27 Å", "O3": "3 Mn (1 at 1.91, 1 at 1.92 and 1 at 2.02 Å) and 1 Cu at 2.31 Å", "O4": "3 Mn (1 at 1.95, 1 at 1.98 and 1 at 2.05 Å) and 1 Cu at 2.06 Å", "O5": "2 Mn at 1.96 and 1.98 Å, 1 Mg at 2.02 Å and 1 Cu at 2.07 Å", "O6": "2 Mn at 1.92 Å, 1 Mg at 1.99 Å and 1 Cu at 2.34 Å", "O7": "3 Mn (1 at 1.93, 1 at 1.96 and 1 at 2.29 Å) and 1 Mg at 2.01 Å", "O8": "3 Mn (1 at 1.90, 1 at 1.98 and 1 at 2.20 Å) and 1 Cu at 1.92 Å"}, "shortest_distances_of_other_pairs_Å": {"Mn–Mn": 2.87, "Cu–Mn": 2.88, "Cu–Mg": 3.35, "Mg–Mn": 3.37}, "lowest_mixture_of_other_formulas": [{"formula": "Mn2O3", "space_group": "Pbca", "share_of_atoms": 0.357, "formation_energy_eV_per_atom": -2.018, "structure_is_from": "the Materials Project"}, {"formula": "MgMnO3", "space_group": "R-3", "share_of_atoms": 0.357, "formation_energy_eV_per_atom": -2.39, "structure_is_from": "the Materials Project"}, {"formula": "CuMnO2", "space_group": "C2/m", "share_of_atoms": 0.286, "formation_energy_eV_per_atom": -1.508, "structure_is_from": "the Materials Project"}], "energy_above_that_mixture_meV_per_atom": 36}, "notes_on_the_results": {"notes": ["DFT reaches this structure both by itself and after a learned potential has taken the relaxation's first steps. No distortion of lower symmetry was looked for, except any that an order of spins or orbitals brings, so the crystal may be unstable against one.", "The crystal's relaxation began in space group Cm with 14 atoms in the primitive cell, and didn't keep that symmetry.", "Through its 6 O, Cu shares edges with 6 Mn, and corners with 3 Mg and 3 Mn. Through its 4 O, Mg shares corners with 3 Cu and 9 Mn. Through its 4 O, Mn1 shares corners with 3 Cu and 9 Mn (Mn–O–Mn 114 to 129°). Through their 6 O, Mn2 to Mn4 each share edges with 2 Cu and 4 Mn, and corners with 3 Mg and 3 Mn (Mn–O–Mn 114 to 129°).", "Learned potentials relaxed some other structures of this formula and put them higher, and DFT didn't calculate them, so one may still be lower.", "Against the structure on which the magnetic orders were first compared, the lowest one's relaxation strains the crystal by up to 1.3% and shifts atoms by up to 0.15 Å.", "Occupations of the d shells' natural orbitals, out of 1 for each spin, with U = 3 eV on Cu and 1.7 eV on Mn: Cu, majority 1.00 × 3, 0.99 × 2 and minority 1.00 × 3, 0.99, 0.35; Mn4, majority 1.00 × 2, 0.99, 0.98, 0.49 and minority 0.25, 0.14, 0.08 × 2, 0.04; Mn1, majority 0.99 × 2, 0.98, 0.97 × 2 and minority 0.09, 0.08, 0.07, 0.04, 0.03; Mn3, majority 1.00 × 2, 0.99, 0.98, 0.44 and minority 0.26, 0.16, 0.08 × 2, 0.07. Other sites are left out.", "The electrons with a U may settle in several states, and this is the lowest that a search found in this cell. The orbitals with a U have less symmetry than the starting structure, and the atoms were free to follow.", "The band gap runs from the top of the valence bands at a point near k = (0.5, −0.14, 0.04) in the minority spin to the bottom of the conduction bands at the zone-boundary point k = (0, 0, 0.5) in the other. The least direct gap within one spin lies at the zone-boundary point k = (0.5, 0.5, −0.5). Here k is in the reciprocal axes of the conventional cell."]}, "run_times": {"relaxation_and_ground_state": ["The learned potential PET-OMat, first guess at the structure, which DFT may not use (14 atoms): 12 s on 4 vCPUs (AMD EPYC).", "r²SCAN+U single point, 12 runs (14 atoms, spin-polarised): from 20 s (36 k-points, light settings) to 47 s (60 k-points) on 4 vCPUs (AMD EPYC), summing to 6.8 min.", "r²SCAN+U single point, 96 runs (spin-polarised): from 13 s (28 atoms, 108 k-points, light settings) to 86 s (28 atoms, 140 k-points) on 16 vCPUs (AMD EPYC), summing to 40 min.", "r²SCAN+U search for the lowest filling of the orbitals, 4 runs (14 atoms, spin-polarised, light settings): from 25 s to 2.1 min (both of those: 3×3×3 k-mesh) on 4 vCPUs (AMD EPYC), summing to 4.4 min.", "r²SCAN+U relaxation, 15 runs (spin-polarised): from 27 s (14 atoms, 120 k-points, 7 steps) to 1.8 min (28 atoms, 75 k-points, 8 steps) on 16 vCPUs (AMD EPYC), summing to 14 min.", "r²SCAN+U single point with band energies, 3 runs (14 atoms, 294 k-points, spin-polarised): from 34 s (bands at 45 k-points) to 74 s (bands at 457 k-points) on 16 vCPUs (AMD EPYC), summing to 2.5 min.", "Together these used 16 vCPU-hours."]}}